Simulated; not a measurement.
{"formula": "ZnO", "space_group": "P6_3mc", "property": "point defect", "of": {"defect": "Ag on Zn's site"}, "method": {"name": "r²SCAN supercell at one k-point, searched from several starting structures in PBEsol, corrected for its size, and set against HSE06's band edges, with the energies of the states that are stable or nearly so from a larger supercell of 140 atoms", "program": "VASP 6.6.1, with our DFT code for the band edges and the permittivity, and pydefect 0.10.1 for the correction", "known_error": "Twenty-four acceptors' levels were 0.26 eV from measured ones on average, and mostly too deep, and localised holes were up to 0.8 eV too deep; formation energies were 0.5 eV off for Schottky and Frenkel pairs, nearly all in halides, and a like calculation of neutral oxygen vacancies was 0.8 eV off; those tests had no larger supercell, with which 21 acceptors' error fell from 0.22 to 0.16 eV."}, "notes": ["Charges from +1 to −3 were calculated, in a supercell of 72 atoms whose images lie 9.7 Å apart. There, at one mean-value k-point, away from Γ, VASP relaxed 17 defect structures with PBEsol, and then, with r²SCAN, the best at each charge that the defect held. A relaxation stops, often at its first step in the second functional, once it is predicted to gain under 4 meV more in the first or 8 meV in the second, and that gain is counted. One that runs out of steps may have up to 50 meV left. The size correction (after Kumagai and Oba) uses a static permittivity of 8.8 to 9.7 by axis.", "Where Ag has a partly filled d or f shell, its levels are less sure, since r²SCAN misplaces such a shell.", "O₂ is taken as no richer than at 1000 K and 1 bar, and all else is at 0 K.", "Each charge's spin was chosen in PBEsol, at a k-point that splits degenerate levels, so a higher one may be the true one. Only the nearest neighbours are listed, so longer bonds may be left out. HSE06 often makes so wide a gap too narrow, by a few tenths of an eV or, in the widest, by over 2 eV, so levels may lie further from one edge or both than is given, and one just inside the true gap may be missed. The edges' error also passes into the formation energies of charged states, and of those with a shallow or localised carrier.", "The remaining notes are on the crystal's structure and ground state.", "The gap of an oxide of Zn, Cd, In or tetravalent Sn in r²SCAN is often half the real one."], "caution": "Some of these results are doubtful; see the notes after them.", "structure": {"cell": {"a": 3.235, "c": 5.212}, "sites": [["Zn", "2b", "1/3", "2/3", 0], ["O", "2b", "1/3", "2/3", 0.3795]], "relaxed_in": "r²SCAN", "starting_structure": "a measured one from the Crystallography Open Database"}, "values": {"host_band_gap_eV": 2.53, "stable_charges": [0, -1], "further_charges_may_be_stable": true, "transition_levels": [{"charges": "0/-1", "above_valence_band_eV": 1.44, "below_conduction_band_eV": 1.09, "kind": "hole localised at the defect"}], "formation_energy_with_fermi_level_at_valence_band_top_eV": {"0": 2.09, "-1": 3.53}, "formation_energy_with_fermi_level_in_mid_gap_eV": 2.09, "growth_for_these_energies": {"favours_the_defect": "most", "chemical_potentials_from_elements_at_0_K_eV": {"Ag": 0.0, "Zn": -2.17}, "in_equilibrium_with": ["elemental Ag", "O₂ gas at 1000 K and 1 bar"]}, "unpaired_electrons": {"0": 1, "-1": 0}, "capture_of_a_carrier": {"charge_before": 0, "captures": "electron", "zero_phonon_line_eV": 1.09, "relaxation_energy_eV": 0.65, "mean_phonon_energy_meV": 57, "huang_rhys_factor": 11.5, "classical_barrier_to_nonradiative_capture_eV": 0.07, "emission_peak_if_radiative_eV": null, "emission_width_at_300_K_eV": null}}, "measured": ["Measured on ZnO (P63mc): defect level above the valence band 200 meV (for Ag, acceptor, on Zn site).", "Measured on ZnO (P63mc): defect level below the conduction band 0.23 eV (for Ag, acceptor).", "Measured on ZnO (P63mc): defect level below the conduction band 0.23 eV (for Ag, acceptor, Zn site)."], "ground_state": {"method": "r²SCAN", "program": "our DFT code", "energy_above_hull_meV_per_atom": 0, "magnetic_order": "none"}, "notes_on_the_results": {"notes": ["Aligned by the mean electrostatic potential, HSE06's valence-band top lies 0.92 eV below r²SCAN's, and its conduction-band bottom 0.38 eV above r²SCAN's, whose gap is 1.23 eV with the supercell's settings. Unless it is said below, a deep level stays put while those edges move, so its depth changes by that edge's shift.", "With r²SCAN, VASP also relaxed the states that are stable or nearly so in a larger supercell, of 140 atoms whose images lie 12.4 Å apart, and corrected them likewise. That changed their energies by +0.02 eV at +1, +0.04 eV at 0, +0.07 eV at 0 with the hole trapped and −0.08 eV at −1. The results include those changes, while the structures, the relaxation that follows a capture and any other state's energy are the first cell's. Counting from the valence-band top, the first cell alone gave (+1/0) unsettled at 0.77 eV; (0/−1) at 1.59 eV. A still larger cell might move (0/−1) by up to as much again, either way.", "At the level (0/−1) the hole is localised on a single Ag (one with 4 O neighbours). Its energy is taken from the orbital that it empties, in the distorted cell with that orbital filled, since r²SCAN would spread it out, and moves with the valence-band top from r²SCAN to HSE06.", "At a charge of −1, it has 4 O at 2.27 Å, where Zn had 4 O at 1.97 Å. At a charge of +1, with two unpaired electrons and 52% of the atoms' spin on one Ag and three O, it has 4 O at 2.15 to 2.17 Å, where Zn had 4 O at 1.97 Å. At a charge of 0 the defect has the localised hole. 57% of its orbital is on one Ag, with 24% in all on two O nearby. The Ag's 4 bonds to O, of 2.27 Å, shorten by between 0.00 and 0.19 Å.", "At a charge of 0 the defect can capture an electron from the conduction-band bottom, which frees 1.09 eV. The atoms then move, by 2.1 amu^½ Å in mass-weighted distance, and give 0.65 eV to phonons, so the emission peaks at 0.44 eV. Of that relaxation, 0.24 eV is the correction for the cell's size, mostly for the ions' polarisation beyond it. The motion and its forces are only those within the cell. By the forces that set off that motion, the phonons' mean energy is 57 meV, and so the Huang–Rhys factor is 12. That makes the band 0.45 eV wide at half its height in the cold, and 0.51 eV at 300 K. The two states' parabolas cross 0.07 eV up, which is the classical barrier to capture without light. Any error in HSE06's gap passes into these energies. Stiff modes rule the phonons' mean energy, so the Huang–Rhys factor is a lower bound. By these energies so much of what the capture frees goes to phonons that it would hardly give light, so its peak and width are only for information. In our tests in GaN, this method's emission peaks were 0.15 to 0.9 eV too low.", "The energy at a charge of +1 turns on whether one of its orbitals shifts with a band edge from r²SCAN to HSE06, so neither that nor its levels are settled. Whether a charge more positive than 0 is stable isn't known, since that turns on an energy that this method can't give.", "These numbers aren't settled, and are only for information. With the Fermi level at the valence-band top, the formation energy came out at 1.27 eV at a charge of +1. Counted from the valence-band top, the runs put the level (+1/0) at 0.82 eV."]}, "run_times": {"this_property": ["Our DFT code, r²SCAN single point (4 atoms, 245 k-points): 4 s on 4 vCPUs (Intel Xeon Platinum 8488C).", "Our DFT code, HSE06 single point with band energies (4 atoms, 405 k-points, bands at 1 k-point): 16 s on 16 vCPUs (AMD EPYC).", "Our DFT code, r²SCAN single point with band energies (4 atoms, 486 k-points, bands at 4 k-points): 6 s on 4 vCPUs (Intel Xeon Platinum 8488C).", "Our DFT code, r²SCAN DFPT Γ-point phonons, permittivity and Born charges with their ground state (4 atoms, 600 k-points, 600-point k-mesh for the density and further k-points of its own for the field's response): 44 s on 4 vCPUs (Intel Xeon).", "pydefect, finite-size charge corrections, 25 runs: 2 to 4 s each on 4 vCPUs, summing to 57 s.", "Its runs, timed or not, include those on the perfect crystal, and any on an element, but not those behind its hull of competing phases."]}}